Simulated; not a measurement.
{"formula": "CaMnO2Br", "space_group": "C2/m", "property": "band gap", "method": {"name": "HSE06, without phonons or spin–orbit coupling", "program": "dft", "known_error": "In our tests on 44 magnetic insulators of 3d metals, HSE06 missed the measured gap, mostly an edge of absorption, by 0.7 eV on average, and was usually too wide."}, "notes": ["HSE06's band edges were sought on its k-mesh, at points where the ground state's bands lie at or near their edges, and where its own levels pointed to a narrower gap. So a place that symmetry doesn't fix is usually taken from those bands, and is only rough.", "Excitations within a partly filled d shell can absorb light far below this gap.", "Coordinates of k are in the reciprocal axes of the conventional cell.", "The remaining notes are on the crystal's structure and ground state.", "r²SCAN+U can choose the wrong magnetic order, or give one to a crystal that really has none."], "values": {"band_gap_eV": 2.82, "gap_type": "indirect", "valence_top_at": "near k = (0, 0.16, 0.5)", "conduction_bottom_at": "zone-boundary point k = (1, 0, −0.5)", "least_direct_gap_eV": 2.97, "least_direct_gap_at": "zone-boundary point k = (1, 0, −0.5)", "sizes_of_the_largest_moments_within_atomic_spheres_μB": {"Mn": 3.26}}, "structure": {"cell": {"a": 10.038, "b": 3.827, "c": 9.236, "beta": 102.87}, "sites": [["Ca", "4i", 0.1012, 0, 0.2801], ["Mn", "4i", 0.3528, 0, 0.9784], ["O", "4i", 0.1936, 0, 0.063], ["O", "4i", 0.4738, 0, 0.8501], ["Br", "4i", 0.1628, 0, 0.6248]], "relaxed_in": "r²SCAN+U (U = 1.7 eV on Mn)", "starting_structure": "a calculated one from the Open Quantum Materials Database"}, "ground_state": {"method": "r²SCAN+U", "program": "dft", "energy_above_hull_meV_per_atom": 21, "band_gap_eV": 1.48, "magnetic_order": "antiferromagnetic"}, "run_times": {"this_property": ["HSE06 single point with band energies (10 atoms, 48 k-points, bands at 3 k-points, spin-polarised): 36 s on 16 vCPUs (Intel Xeon)."]}}